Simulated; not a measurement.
{"formula": "CsB3O5", "space_group": "P2_12_12_1", "property": "spin–orbit splittings at the band edges", "method": {"name": "r²SCAN with spin–orbit coupling", "program": "dft", "known_error": "In our tests on 11 semiconductors with no atom heavier than tellurium, r²SCAN's split-off energies were typically 5% under the measured ones (in Carrier and Wei, arXiv:cond-mat/0403409), while its gaps are usually too narrow, and its spin splittings have had only one test against measurement (Sakano et al., arXiv:1205.3005)."}, "notes": ["The bands, and so the gap, were made self-consistent with spin–orbit coupling, with no atom moved.", "Coordinates of k are in the reciprocal axes of the conventional cell.", "The remaining notes are on the crystal's structure and ground state.", "The gap in r²SCAN is typically 20 to 30% too narrow, by our tests."], "values": {"r²SCAN_gap_without_the_coupling_eV": 6.13, "r²SCAN_gap_with_the_coupling_eV": 6.13, "valence_top_at": "near k = (0, 0.25, 0)", "conduction_bottom_at": "Γ", "valence_spin_splitting_meV": 8, "conduction_spin_splitting_meV": 0, "conduction_spin_splitting_coefficient_α_eV_Å": "under 0.05"}, "measured": ["Measured: optical gap 7.42 eV (absorption edge)."], "structure": {"cell": {"a": 6.047, "b": 8.48, "c": 9.599}, "sites": [["Cs", "4a", 0.0072, 0.2359, 0.1326], ["B", "4a", 0.0306, 0.9255, 0.8038], ["B", "4a", 0.071, 0.1472, 0.6445], ["B", "4a", 0.2364, 0.6275, 0.033], ["O", "4a", 0.0447, 0.7697, 0.7745], ["O", "4a", 0.0891, 0.5619, 0.944], ["O", "4a", 0.1277, 0.4804, 0.6026], ["O", "4a", 0.1682, 0.03, 0.7387], ["O", "4a", 0.2502, 0.2159, 0.5608]], "relaxed_in": "r²SCAN", "starting_structure": "a measured one from the Crystallography Open Database"}, "ground_state": {"method": "r²SCAN", "program": "dft", "energy_above_hull_meV_per_atom": 0, "magnetic_order": "none"}, "notes_on_the_results": {"notes": ["Without the coupling, neither edge is a threefold level that lies clear of the other bands, so no split-off energy is given.", "Spins at the valence edge: the band's two branches lie 8.3 meV apart. The edge lies 0.185 Å⁻¹ from Γ, where time reversal makes them meet, and 23 meV higher than the band there. That is more than the splitting, so the edge has been moved by something else, and no linear coefficient describes it.", "Spins at the conduction edge: the band's two branches lie within 1 meV of each other. Near Γ they have no splitting that is linear in k, or one with a coefficient under 0.05 eV Å."]}, "run_times": {"this_property": ["r²SCAN+SOC single point with band energies (36 atoms, 24 k-points, with a search for the band edges over many further k-points): 3.4 min on 16 vCPUs (AMD EPYC)."]}}